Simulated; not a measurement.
{"formula": "LiTlMnCl6", "space_group": "P312", "property": "band gap", "method": {"name": "HSE06, without phonons or spin–orbit coupling, but for the values that name the coupling", "program": "dft", "known_error": "In our tests on 44 magnetic insulators of 3d metals, HSE06 missed the measured gap, mostly an edge of absorption, by 0.7 eV on average, and was usually too wide."}, "notes": ["Whether the gap is direct is judged in the zone of the magnetic cell, which is twice as large as the crystal's primitive cell and folds its bands.", "That is with the moments along c, and is only an estimate, since a magnet's band edges may be other states in the two methods.", "The remaining notes are on the crystal's structure and ground state.", "r²SCAN+U+rVV10 can choose the wrong magnetic order, or give one to a crystal that really has none."], "values": {"band_gap_eV": 1.93, "gap_type": "direct", "least_direct_gap_eV": 1.93, "band_gap_with_spin_orbit_eV": 1.94, "sizes_of_the_largest_moments_within_atomic_spheres_μB": {"Mn": 4.46}}, "structure": {"cell": {"a": 6.332, "c": 5.768}, "sites": [["Li", "1a", 0, 0, 0], ["Tl", "1d", "1/3", "2/3", 0.5], ["Mn", "1e", "2/3", "1/3", 0], ["Cl", "6l", 0.3332, 0.0104, 0.7535]], "relaxed_in": "r²SCAN+U+rVV10 (U = 1.7 eV on Mn)", "starting_structure": "a calculated one from the Alexandria database"}, "ground_state": {"method": "r²SCAN+U+rVV10", "program": "dft", "energy_above_hull_meV_per_atom": 25, "band_gap_eV": 1.23, "band_gap_with_spin_orbit_eV": 1.24, "magnetic_order": "antiferromagnetic"}, "notes_on_the_results": {"notes": ["The gap with spin–orbit coupling is HSE06's, plus the 0.01 eV that the coupling adds to the gap in r²SCAN+U+rVV10 on this structure."]}, "run_times": {"this_property": ["HSE06 single point with band energies (18 atoms, 32 k-points, bands at 2 k-points, spin-polarised): 1.8 min on 16 vCPUs (Intel Xeon)."]}}